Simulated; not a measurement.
{"material": "amorphous SiO₂/largely crystalline HfO₂ with an oxide layer of 75% Ho and 25% Ge", "family": "dipole layers between amorphous silica and largely crystalline hafnia", "design": {"dopant": "Ho", "codopant": "Ge", "share": 25}, "added_cations_1e14_per_cm2": {"Ge": 1.81, "Ho": 5.44}, "method": "Learned potentials made this structure. NEP89 quenched the two films, and PET-MAD relaxed them, and then, with every mass set to 25 u, melted the middle of the stack at 5000 K, held it at 3200 K for 4.5 ps, cooled it to 1400 K in 9 ps and then to 100 K, and relaxed it. r²SCAN in our DFT code at 500 eV (PAW, Γ point, dipole correction) then relaxed it for up to 12 steps, towards 0.12 eV/Å. Atoms tagged 0 stayed where the potentials put them, and those tagged 2 moved as one body. The undoped stacks' and crystalline oxides' values were calculated beforehand in our DFT code, with the same PAW files. A threshold shift is the vacuum step of a blank, which is the same stack with a layer of HfO₂, less this stack's. The learned potential is poor for open 4f shells, so it melted Y in place of Ho, and only the DFT relaxation tells the two apart. There Ho is trivalent, with its 4f electrons held in the core, so their levels are left out of the gap.", "check_against_measurements": "This method missed its check: for six elements, differences between mean shifts were 0.32 V off, where 0.25 was allowed and predicting no change gives 0.44. That supports a large change's direction, and not its size. The other quantities are unchecked. No measured shift was compared for Ge. No measured shift was compared for Ho.", "limits": "There is no silicon channel, gate metal or fixed charge, and the layer was put at the interface by hand. The potentials have no explicit long-range electrostatics. PET-MAD's energies favour large dipoles more than r²SCAN's do, so it probably exaggerates differences between layers. The slab's free faces can set its gap. The melt's height is fixed by an assumed volume for each oxide, which the added thickness mostly repeats.", "note": "This is one small glass. Its step scatters from glass to glass by 0.6 to 1.2 V, depending on the layer, so only the mean of many is a prediction. A state's shares are as our DFT code divides it among the atoms, and another division would give other shares.", "caution": "Some of these results are doubtful; see the notes after them.", "zero_of_the_shifts": "The blank only adds HfO₂ to HfO₂, which should shift nothing, yet its vacuum step lies 0.26 ± 0.05 V from that of the stack with no layer, for an unknown cause. So the zero of these shifts is unsure by about that much, and those from the blank were mostly more negative than the measured ones.", "threshold_shift_of_all_cells_V": {"mean": -0.332, "standard_error": 0.077, "cells": 127, "mean_from_the_stack_with_no_layer": -0.067}, "r2SCAN": {"vacuum_step_hafnia_less_silica_eV": -0.408, "slab_gap_eV": 3.535, "highest_filled_state_shares": {"O": 0.94, "Si": 0.0, "Hf": 0.06, "Ho": 0.0, "Ge": 0.0}, "lowest_empty_state_shares": {"O": 0.42, "Si": 0.0, "Hf": 0.55, "Ho": 0.02, "Ge": 0.01}, "threshold_shift_V": -0.944, "largest_force_left_eV_per_angstrom": 0.068, "dopants": {"Ge": {"effective_coordination_number": 4.48, "oxygen_bond_angstrom": 1.788, "share_of_its_oxygens_on_Si": 0.11, "share_of_its_oxygens_on_Hf": 0.67}, "Ho": {"effective_coordination_number": 5.04, "oxygen_bond_angstrom": 2.236, "share_of_its_oxygens_on_Si": 0.25, "share_of_its_oxygens_on_Hf": 0.67}}, "Si_O_Si_bridges": 45, "oxygens_on_one_Si": 6, "O_O_bonds": 0}, "structure_from_the_learned_potentials": {"cell_angstrom": [10.5, 10.5, 29.0], "elements": "O O O O Si O O Si O Si O Si O O O O O Si Si O O Si Si Si O Si O O O Si O O O Si Si O O O Si O Si O O Si O Si O O Si O O O O O Si O O O O O O Si O Si Si O O O Si O O Si O O Hf O O O O O Hf O Hf Hf O O O Hf Hf O Hf Hf O O Hf Hf O O O O O O O O O Hf O O Hf Hf O O O O O O O Hf O O O Hf Hf Hf O Hf Hf O O O Hf O O O Hf O O O Hf O Hf O Hf O O Ho O O O Ge O Ge O Ho O Ho O O O Ho O Ho O Ho O", "tags": "111010101100111010101010011111110101000001110000000000011001110011110001112212122212112122222111111122121221212212112121112111222212211221112122111111111111111111111", "positions_angstrom": [[2.786, 5.844, 11.707], [7.773, 8.133, 9.811], [9.797, 2.006, 12.064], [5.884, 2.443, 5.517], [0.737, 1.559, 11.487], [0.564, 1.267, 5.432], [7.402, 2.678, 12.587], [8.22, 1.629, 8.317], [9.027, 5.999, 9.146], [3.195, 6.036, 10.149], [4.979, 0.571, 7.282], [3.121, 4.092, 7.7], [4.374, 9.366, 12.335], [0.612, 9.092, 9.865], [0.876, 5.517, 13.533], [8.508, 2.124, 5.277], [9.236, 9.167, 11.756], [9.2, 8.319, 5.894], [1.758, 8.378, 8.97], [8.0, 7.351, 5.288], [5.506, 0.383, 10.112], [5.835, 0.018, 8.535], [8.073, 8.046, 11.414], [1.862, 1.843, 8.794], [3.276, 1.653, 5.648], [4.463, 8.045, 8.913], [8.254, 1.865, 9.928], [3.309, 4.792, 9.148], [0.374, 5.362, 11.018], [1.252, 6.17, 12.129], [8.526, 4.172, 10.913], [1.946, 6.883, 9.536], [7.012, 6.582, 7.565], [9.323, 5.527, 10.648], [3.934, 6.487, 6.187], [3.221, 9.068, 9.207], [9.583, 1.3, 7.514], [5.411, 6.386, 5.492], [4.66, 1.943, 6.467], [0.157, 7.94, 5.245], [6.974, 6.236, 5.964], [1.001, 7.802, 12.167], [3.174, 1.953, 9.758], [8.444, 2.628, 11.358], [1.915, 0.639, 7.702], [9.534, 1.0, 5.91], [1.792, 3.168, 7.832], [2.84, 7.321, 5.327], [8.152, 7.243, 8.525], [7.395, 0.229, 8.129], [2.162, 9.77, 5.442], [4.149, 7.168, 7.628], [7.429, 4.682, 5.646], [3.195, 5.057, 6.412], [1.643, 8.293, 5.824], [1.035, 0.004, 12.047], [4.554, 6.954, 10.123], [9.048, 9.944, 5.643], [7.467, 2.858, 7.559], [8.757, 6.599, 11.716], [4.436, 3.726, 11.434], [5.247, 0.121, 11.72], [4.41, 3.12, 7.556], [1.981, 0.748, 6.057], [3.462, 2.495, 11.277], [0.651, 1.611, 9.861], [5.722, 8.913, 8.519], [1.948, 2.527, 11.958], [7.337, 3.072, 5.951], [9.196, 7.953, 7.497], [1.437, 8.235, 7.421], [0.333, 9.103, 11.465], [6.52, 0.227, 12.658], [4.846, 3.967, 17.332], [2.225, 0.498, 23.327], [0.472, 6.897, 23.751], [1.766, 1.613, 14.846], [2.228, 9.745, 21.743], [5.826, 5.834, 19.148], [5.726, 9.752, 21.74], [9.224, 0.499, 23.325], [5.725, 7.225, 21.94], [9.64, 0.276, 19.866], [5.725, 0.502, 23.324], [7.784, 3.981, 17.929], [4.268, 0.806, 15.847], [5.725, 1.975, 21.934], [7.913, 9.312, 16.56], [7.476, 8.339, 22.223], [7.476, 4.457, 23.696], [5.725, 5.752, 23.328], [0.477, 3.084, 22.225], [3.976, 4.456, 23.7], [1.015, 0.488, 19.559], [9.111, 7.642, 19.155], [5.229, 5.304, 15.796], [4.708, 7.055, 16.709], [9.232, 10.439, 15.507], [8.535, 7.479, 17.179], [8.53, 2.596, 15.858], [0.475, 4.454, 23.696], [9.226, 7.22, 21.93], [9.131, 1.868, 18.532], [7.478, 6.899, 23.75], [7.503, 8.005, 20.087], [7.476, 3.089, 22.222], [2.225, 7.218, 21.937], [5.982, 9.168, 17.831], [3.974, 8.337, 22.227], [9.199, 3.913, 19.613], [7.476, 9.707, 23.698], [0.474, 9.704, 23.694], [7.428, 3.291, 20.224], [2.225, 1.968, 21.936], [3.926, 3.152, 20.019], [4.058, 8.603, 20.142], [3.973, 6.897, 23.755], [5.659, 3.897, 19.267], [9.226, 1.971, 21.936], [8.946, 9.696, 18.439], [9.579, 5.674, 18.854], [2.266, 2.151, 19.425], [3.975, 3.088, 22.225], [5.416, 8.202, 13.737], [2.037, 9.438, 17.288], [2.296, 9.232, 19.322], [2.225, 5.748, 23.329], [5.725, 4.503, 21.742], [3.974, 1.648, 23.751], [3.976, 9.706, 23.7], [5.083, 0.425, 17.614], [7.474, 1.649, 23.749], [9.223, 9.748, 21.74], [3.525, 0.524, 18.94], [5.057, 7.545, 18.744], [9.226, 4.497, 21.739], [0.475, 1.646, 23.754], [1.852, 2.512, 17.572], [2.696, 7.786, 16.462], [0.47, 3.065, 20.098], [9.225, 5.75, 23.323], [3.527, 8.631, 14.765], [0.476, 8.334, 22.222], [2.227, 4.496, 21.744], [2.947, 7.387, 18.439], [3.353, 2.846, 15.917], [0.955, 6.879, 15.992], [2.966, 5.068, 15.532], [0.328, 8.531, 19.986], [1.286, 5.346, 15.219], [6.967, 0.738, 16.542], [7.676, 2.225, 17.413], [7.122, 5.356, 15.378], [7.61, 1.026, 14.319], [5.137, 6.265, 13.858], [0.138, 1.777, 16.212], [4.122, 1.272, 12.178], [6.168, 1.939, 18.445], [6.744, 9.032, 14.981], [5.881, 4.374, 12.864], [5.037, 3.56, 14.583], [3.014, 0.084, 13.99], [6.748, 8.052, 12.254], [8.842, 5.329, 16.532], [0.187, 4.161, 15.86]]}, "structure_after_r2SCAN": {"cell_angstrom": [10.5, 10.5, 29.0], "elements": "O O O O Si O O Si O Si O Si O O O O O Si Si O O Si Si Si O Si O O O Si O O O Si Si O O O Si O Si O O Si O Si O O Si O O O O O Si O O O O O O Si O Si Si O O O Si O O Si O O Hf O O O O O Hf O Hf Hf O O O Hf Hf O Hf Hf O O Hf Hf O O O O O O O O O Hf O O Hf Hf O O O O O O O Hf O O O Hf Hf Hf O Hf Hf O O O Hf O O O Hf O O O Hf O Hf O Hf O O Ho O O O Ge O Ge O Ho O Ho O O O Ho O Ho O Ho O", "tags": "111010101100111010101010011111110101000001110000000000011001110011110001112212122212112122222111111122121221212212112121112111222212211221112122111111111111111111111", "positions_angstrom": [[2.763, 5.823, 11.682], [7.812, 8.164, 9.791], [9.803, 2.016, 12.056], [5.884, 2.443, 5.517], [0.749, 1.573, 11.478], [0.564, 1.267, 5.432], [7.364, 2.602, 12.522], [8.22, 1.629, 8.317], [8.983, 5.967, 9.123], [3.196, 6.034, 10.14], [4.979, 0.571, 7.282], [3.121, 4.092, 7.7], [4.366, 9.349, 12.216], [0.57, 9.075, 9.843], [0.793, 5.43, 13.411], [8.508, 2.124, 5.277], [9.206, 9.184, 11.78], [9.2, 8.319, 5.894], [1.747, 8.382, 8.971], [8.0, 7.351, 5.288], [5.419, 0.453, 10.033], [5.835, 0.018, 8.535], [8.055, 8.045, 11.401], [1.862, 1.843, 8.794], [3.276, 1.653, 5.648], [4.453, 8.052, 8.913], [8.287, 1.892, 9.908], [3.31, 4.801, 9.132], [0.373, 5.33, 10.911], [1.217, 6.142, 12.049], [8.49, 4.197, 10.97], [1.948, 6.889, 9.531], [7.012, 6.582, 7.565], [9.312, 5.521, 10.624], [3.934, 6.487, 6.187], [3.207, 9.074, 9.201], [9.583, 1.3, 7.514], [5.411, 6.386, 5.492], [4.66, 1.943, 6.467], [0.157, 7.94, 5.245], [6.974, 6.236, 5.964], [0.974, 7.781, 12.124], [3.178, 1.942, 9.736], [8.442, 2.632, 11.344], [1.915, 0.639, 7.702], [9.534, 1.0, 5.91], [1.792, 3.168, 7.832], [2.84, 7.321, 5.327], [8.152, 7.243, 8.525], [7.395, 0.229, 8.129], [2.162, 9.77, 5.442], [4.149, 7.168, 7.628], [7.429, 4.682, 5.646], [3.195, 5.057, 6.412], [1.643, 8.293, 5.824], [1.021, -0.004, 12.006], [4.548, 6.956, 10.113], [9.048, 9.944, 5.643], [7.467, 2.858, 7.559], [8.827, 6.638, 11.677], [4.481, 3.719, 11.348], [5.231, 0.105, 11.621], [4.41, 3.12, 7.556], [1.981, 0.748, 6.057], [3.496, 2.497, 11.245], [0.646, 1.621, 9.852], [5.724, 8.912, 8.541], [1.972, 2.543, 11.912], [7.337, 3.072, 5.951], [9.196, 7.953, 7.497], [1.437, 8.235, 7.421], [0.298, 9.093, 11.446], [6.614, 0.12, 12.361], [4.726, 3.742, 17.009], [2.171, 0.307, 22.889], [0.418, 6.705, 23.313], [1.655, 1.554, 14.55], [2.174, 9.553, 21.305], [5.786, 5.645, 18.588], [5.672, 9.561, 21.301], [9.17, 0.308, 22.887], [5.671, 7.034, 21.502], [9.549, 0.412, 19.516], [5.671, 0.31, 22.886], [7.718, 3.912, 17.486], [4.143, 0.775, 15.537], [5.671, 1.784, 21.496], [7.888, 9.272, 16.337], [7.422, 8.147, 21.785], [7.422, 4.265, 23.258], [5.671, 5.56, 22.89], [0.423, 2.893, 21.787], [3.922, 4.264, 23.262], [0.909, 0.247, 19.198], [9.077, 7.533, 18.831], [5.178, 5.208, 15.627], [4.807, 7.072, 16.352], [9.265, 10.354, 15.328], [8.457, 7.409, 16.86], [8.493, 2.512, 15.402], [0.421, 4.263, 23.258], [9.172, 7.029, 21.492], [9.077, 1.805, 18.019], [7.424, 6.707, 23.312], [7.336, 7.761, 19.622], [7.422, 2.897, 21.784], [2.171, 7.026, 21.499], [5.988, 9.178, 17.523], [3.92, 8.145, 21.789], [9.146, 3.803, 19.161], [7.422, 9.515, 23.26], [0.42, 9.512, 23.256], [7.411, 3.132, 19.79], [2.171, 1.776, 21.498], [3.856, 2.96, 19.621], [4.053, 8.456, 19.752], [3.919, 6.706, 23.317], [5.588, 3.737, 18.919], [9.172, 1.779, 21.498], [8.858, 9.618, 18.263], [9.503, 5.578, 18.455], [2.214, 1.911, 19.064], [3.921, 2.896, 21.787], [5.336, 8.105, 13.634], [1.989, 9.236, 16.967], [2.239, 8.976, 18.962], [2.171, 5.556, 22.891], [5.671, 4.312, 21.303], [3.921, 1.456, 23.313], [3.923, 9.514, 23.262], [5.017, 0.379, 17.272], [7.42, 1.458, 23.311], [9.169, 9.556, 21.302], [3.463, 0.354, 18.581], [5.19, 7.476, 18.424], [9.172, 4.306, 21.301], [0.421, 1.454, 23.316], [1.783, 2.362, 17.248], [2.67, 7.58, 16.174], [0.317, 2.758, 19.679], [9.171, 5.559, 22.884], [3.443, 8.546, 14.525], [0.422, 8.142, 21.784], [2.174, 4.305, 21.306], [3.02, 7.186, 18.091], [3.223, 2.8, 15.583], [0.782, 6.823, 15.819], [2.877, 5.155, 15.463], [0.397, 8.149, 19.596], [1.178, 5.292, 15.101], [6.883, 0.702, 16.11], [7.601, 2.182, 16.935], [7.041, 5.148, 14.992], [7.723, 0.843, 14.017], [5.038, 6.186, 13.693], [0.054, 1.71, 15.917], [4.135, 1.26, 12.146], [6.154, 1.844, 18.071], [6.775, 8.972, 14.723], [5.944, 4.37, 12.786], [4.839, 3.574, 14.329], [2.946, 0.001, 13.806], [6.694, 7.909, 12.158], [8.764, 5.314, 16.164], [0.108, 4.072, 15.707]]}, "notes_on_the_results": {"known_limit": "Where our DFT code holds a lanthanide's 4f shell in the core, it uses pslibrary's PAW files with an added f projector. That projector was set by agreement with VASP, so a repeat in VASP isn't wholly independent. "}, "run_times": ["melt and quench of 2 cells with the learned potential PET-MAD, 64 runs (165 atoms): 2,125 to 6,753 s each on 4 vCPUs (AMD EPYC, Intel Xeon).", "r²SCAN relaxation in our DFT code, 128 runs (165 atoms): 125 to 867 s each on 16 vCPUs (AMD EPYC, Intel Xeon).", "HSE06 single point in our DFT code, 4 runs (165 atoms): 452 to 1,089 s each on 16 vCPUs (AMD EPYC, Intel Xeon)."]}